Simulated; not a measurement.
{"formula": "BaSr3Mn4O12", "space_group": "P-6m2", "property": "piezoelectric response", "method": {"name": "r²SCAN+U (U = 1.7 eV on Mn), from the Berry phases and stresses of strained cells, the Born charges and the vibrations at Γ, at 0 K, with those charges from Berry phases, and with the electronic permittivity in HSE06, in its magnetic order", "program": "dft", "known_error": "In our tests of r²SCAN on three crystals like wurtzite, d₃₃ was 2 to 20% from the measured one, and a soft crystal's coefficients, or those whose electrons' and atoms' parts largely cancel, can be much further off; none of those tests was on a magnet."}, "notes": ["Perturbation theory here doesn't take r²SCAN with spin, so the electronic permittivity, on which k² and g rest in part, is HSE06's. In our tests HSE06's electronic permittivity was 5% below the measured one in MnO, and 7 to 25% below PBEsol+U's in four oxides.", "The coefficients are the independent ones of one domain, in Voigt's notation, with x along a and y in the plane of a and b. e is for a held strain, and d for a free crystal. Both change sign in the inverted crystal.", "The remaining notes are on the crystal's structure and ground state.", "In our tests on oxides, the gap in r²SCAN with a U missed measured ones by 0.5 eV on average, and was about as often too wide as too narrow.", "r²SCAN+U can choose the wrong magnetic order, or give one to a crystal that really has none."], "structure": {"cell": {"a": 5.499, "c": 9.136}, "sites": [["Ba", "1a", 0, 0, 0], ["Sr", "1d", "1/3", "2/3", 0.5], ["Sr", "2i", "2/3", "1/3", 0.2611], ["Mn", "2g", 0, 0, 0.3635], ["Mn", "2h", "1/3", "2/3", 0.1377], ["O", "3j", 0.4827, 0.5173, 0], ["O", "3k", 0.8486, 0.1514, 0.5], ["O", "6n", 0.1684, 0.8316, 0.2546]], "relaxed_in": "r²SCAN+U (U = 1.7 eV on Mn)", "starting_structure": "a calculated one from the Materials Project"}, "values": {"largest_longitudinal_e_C_per_m2": 0.13, "largest_longitudinal_d_pC_per_N": 0.8, "largest_shear_d_pC_per_N": 1.6, "size_of_hydrostatic_d_pC_per_N": 0.0, "largest_longitudinal_g_mV_m_per_N": 5.1, "largest_thickness_coupling_k2_percent": 0.0, "largest_shear_thickness_coupling_k2_percent": 0.1, "largest_clamped_film_e31f_C_per_m2": 0.17, "largest_harvesting_figure_GPa": 0.2, "e_C_per_m2": {"e22": 0.13}, "d_pC_per_N": {"d22": 0.8}, "elastic_constants_GPa": {"C11": 250, "C12": 83.2, "C13": 63.3, "C33": 309, "C44": 61.7}}, "ground_state": {"method": "r²SCAN+U", "program": "dft", "energy_above_hull_meV_per_atom": 15, "magnetic_order": "antiferromagnetic"}, "notes_on_the_results": {"notes": ["The longitudinal e is largest in size along the lattice's [1 −1 0], at +0.13 C/m². Of that, −0.04 comes from the electrons with the atoms held, and +0.17 from the atoms' shifts, to which the vibration at 156 cm⁻¹ (32% Ba, 24% O, 23% Sr and 21% Mn, by kinetic energy) gives +0.21.", "A plate's most nearly longitudinal thickness vibration has a coupling k² of under 0.1%, however the plate is cut. A shear thickness vibration's k² is up to 0.1%, with the normal along a. Its motion is along (x, y, z) = (0.00, 1.00, 0.00), with an e of 0.13 C/m² in size and a stiffness at zero field of 83.4 GPa. The static permittivity along that normal is 17.5.", "In a film that its substrate holds in the plane, the transverse coefficient e₃₁,f, which is the charge on its faces for a stretch in the plane, is up to 0.17 C/m² in size, with the film's normal along the lattice's [1 −1 0]. With that normal, e₃₁,f is −0.17 C/m² for a stretch along (x, y, z) = (0.50, 0.87, 0.00), against −0.03 for one across that. Of the −0.17, +0.06 comes from the electrons with the atoms held, and −0.23 from the atoms' shifts, to which the vibration at 156 cm⁻¹ (32% Ba, 24% O, 23% Sr and 21% Mn, by kinetic energy) gives −0.28. The harvesting figure e₃₁,f²/ε is up to 0.20 GPa, with the normal along the lattice's [1 −1 0], where the film's relative permittivity is 17.5.", "In size, the largest longitudinal d is 0.8 pC/N, along the lattice's [1 −1 0]. The largest voltage coefficient g of a plate with electrodes on its faces, which is d over the free crystal's permittivity, both along its normal, is 5.1 mV m/N, along the lattice's [1 −1 0]. The largest shear coefficient of any cut is 1.6 pC/N in size, with the field along a, and the shear in a plane that contains the field. The crystal isn't polar, so an equal pressure on all sides gives no polarisation.", "A comparison in PBEsol, with a U of 3.9 eV on Mn, on the crystal relaxed again, gave no result. A vibration at Γ is imaginary, at 51i cm⁻¹, so in PBEsol+U the crystal would distort, unless zero-point motion or heat holds it. The response to a strain is given only at a minimum. That vibration's kinetic energy is 100% O. Moving the atoms along the vibration at 51i cm⁻¹ would lower the space group to P-6. That relaxation, and any run in PBEsol with phonons or Berry phases, count in this record's times, but not in its values."]}, "run_times": {"this_property": ["r²SCAN+U finite-difference Γ-point phonons with their ground state (20 atoms, 75 k-points, spin-polarised): 4.6 min on 16 vCPUs (AMD EPYC).", "r²SCAN+U single point with Berry-phase polarisation, 23 runs (20 atoms, spin-polarised): from 12 s to 56 s (both of those: 144 k-points) on 16 vCPUs, summing to 9.9 min.", "r²SCAN+U single point with Berry-phase polarisation, 3 runs (20 atoms, 75 k-points, spin-polarised): 22 to 23 s each on 4 vCPUs (AMD EPYC), summing to 67 s.", "HSE06 single point (20 atoms, 32 k-points, spin-polarised): 43 s on 16 vCPUs (AMD EPYC).", "HSE06 DFPT permittivity and Born charges with their ground state (20 atoms, 32 k-points, further k-points of its own for the field's response, spin-polarised): 12 min on 32 vCPUs (Intel Xeon).", "PBEsol+U single point, 2 runs (20 atoms, spin-polarised): 16 s (75 k-points) and 32 s (196 k-points) on 4 vCPUs (AMD EPYC).", "PBEsol+U relaxation (20 atoms, 75 k-points, spin-polarised, 7 steps): 11 s on 16 vCPUs (AMD EPYC).", "PBEsol+U single point with band energies, 2 runs (20 atoms, 196 k-points, spin-polarised): 26 s (bands at 63 k-points) and 33 s (bands at 16 k-points) on 16 vCPUs.", "PBEsol+U DFPT Γ-point phonons, permittivity and Born charges with their ground state (20 atoms, 75 k-points, further k-points of its own for the field's response, spin-polarised): 2.1 min on 16 vCPUs (AMD EPYC).", "Together these used 12 vCPU-hours."]}}